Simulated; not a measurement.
{"film": "amorphous In–Ga–Zn oxide (In:Ga:Zn = 4:2:3)", "defect": "an oxygen vacancy", "method": "Plane-wave PAW DFT in VASP 6.6.1, with the potentials In_d, Ga_d_GW, Zn, O and H, at 450 eV, in a periodic amorphous cell of about 72 metal atoms, made self-consistent at the one k-point (¼, ¼, ¼). Each run begins with a rough one in PBEsol, which in a charged cell gives a BRMIX warning, as it starts from neutral atoms. Every run is a single point at a structure that r²SCAN relaxed in our DFT code, in a cell that a learned potential had quenched. A defect's structure is a minimum from a search about one site. It needn't be the lowest there, nor its charge the stable one. The cell has one defect for about 100 O, and a uniform background cancels any charge. Its O are matched to the perfect film's by the least movement, which also names any vacant site, and a distance from the defect is from the nearest of that site and its H. r²SCAN and LAK are meta-GGAs, and HSE06 is a screened hybrid. A quadrupole coupling, as NMR sees it, is C_Q = eQV_zz/h, where V_zz is the largest principal value in size of the electric field gradient at the nucleus, with the atoms at rest and no spin. η is that tensor's asymmetry, from 0 to 1, and near 1 the sign of C_Q means little. Q is 2.85783 for ²H, −25.58 for ¹⁷O, 772 for ¹¹⁵In, 107 for ⁷¹Ga and 122 for ⁶⁷Zn, in mb (Pyykkö, Mol. Phys. 116, 1328, 2018), the last good to 8%. The cores are frozen, so their polarisation is left out. The atoms described are any H, any hydroxyl's O, the nearest metal to any H on metal and, where electrons are trapped, the nearby metal or pair of metals whose spheres gain most s electrons in r²SCAN. Beside an H, those must also match the metals that hold the electrons in our DFT code. If that leaves no O or no metal, the most changed one is added, which is that within 4 Å whose 1s level the defect moves most, up or down. In, Ga and Zn count as bonded to O within 2.65, 2.35 and 2.5 Å, and to H within 2.45, 2.2 and 2.25, and H to O within 1.3.", "film's_making": "The film is modelled by 6 cubic, periodic and stoichiometric cells of 168 atoms, with no surface and no hydrogen of their own. A learned potential cooled each from a melt, at 10 K/ps from 1,900 to 700 K, at no pressure. 2 more of this film's cells were dropped for beginning to crystallise. r²SCAN relaxed the cells to zero pressure, though a cube keeps a shear stress of about 1 GPa, and aged them: it put a vacancy (neutral, and +2) or a proton at each O, or a hydride beside each metal atom, relaxed, undid that and relaxed again, and kept any form that was over 0.04 eV lower with no O–O or metal–metal bond. A wider search can still find lower ones. A sputtered or ALD film isn't made so, and its structure may differ.", "known_errors": "Against PySCF's r²SCAN with all electrons in 11 small molecules, the gradients at In, Ga and Zn were on average 10 to 12% too small with the usual potentials, and 2 to 4% with semicore ones, which free the next s and p shells. With either they were about 4% too small at O, and 3% too large at H. In four cells of amorphous InGaZnO₄, semicore potentials raised In's by 10%, Ga's by 9% and Zn's by 4%. No value here is corrected for that. In five defects' cells with the usual potentials, a cutoff of 600 eV or four k-points moved an element's in r²SCAN by under 1% on average. No larger cell was tried, and no second code has repeated a film.", "lab_check": "Against seven measured couplings of Zn, Ga and O in crystalline oxides and hydroxides, r²SCAN's median miss was 20%, which misses our bar of 15%, LAK's 20% and HSE06's 18%. r²SCAN's were 20 to 26% too small at three Ga, 43% at the one Zn, and up to 17% too large at three O. With semicore potentials, which we tried afterwards, its median miss was 18%. We found none at In or H, or in a film.", "series": "Quadrupole couplings: oxygen vacancies in amorphous In–Ga–Zn oxide (In:Ga:Zn = 4:2:3)", "cell": {"name": "cell 2, site 113", "atoms_with_no_defect": "In32 Ga16 Zn24 O96", "side_Å": 12.93, "film's_density_g/cm³": 6.04}, "charge": "0", "metals_about_the_vacant_site_in_the_perfect_film": "In3", "atoms_within_4_Å_of_the_defect_or_described_below,_by_their_numbers_in_this_cell,_xyz_in_Å": "the vacant site: 0.00 0.00 0.00; In 14: -0.28 1.57 0.36; In 15: -0.08 -1.03 1.72; In 3: 0.35 -0.78 -2.05; O 94: 1.20 -2.08 -0.51; O 87: 2.03 -0.60 1.85; O 141: -2.29 -0.95 1.52; O 136: -1.49 -1.70 -1.84; O 88: -2.03 1.87 -0.95; Ga 44: 2.69 -1.33 0.32; Zn 57: -2.58 -1.81 -0.19; O 112: 0.36 2.74 -1.60; O 109: 1.74 2.74 0.44; O 120: 3.32 -0.08 -0.84; O 158: 1.89 0.40 -2.87; O 95: -1.07 2.70 1.91; O 159: -1.27 0.57 -3.19; In 16: 2.54 1.95 -1.40; O 153: -0.15 -3.22 1.57; Ga 36: -1.09 2.37 -2.64; O 110: -0.50 -0.77 3.73; Ga 41: 0.76 -3.85 0.01", "about_this_form": ["In r²SCAN this form's highest filled level lies 0.3 to 0.7 eV under the conduction edge. "], "nuclei": [{"nucleus": "¹⁷O of atom 94", "is": "the most changed O within 4 Å", "neighbours_(and_how_many_O_each_metal_has)": "Ga at 1.86 Å (4 O), Ga at 1.90 Å (4 O), In at 2.18 Å (5 O)", "from_the_defect_Å": 2.46, "in_the_perfect_film": "Ga at 1.85 Å (4 O), Ga at 1.85 Å (4 O), In at 2.21 Å (6 O)", "moved_from_there_Å": 0.35, "in_the_perfect_film_in_r²SCAN": {"C_Q_MHz": 4.72, "η": 0.47}, "C_Q_MHz": {"r²SCAN": 4.42, "LAK": 4.15, "HSE06": 4.65}, "η": {"r²SCAN": 0.41, "LAK": 0.42, "HSE06": 0.4}}, {"nucleus": "¹¹⁵In of atom 14", "is": "a metal with a share of the trapped electrons", "neighbours": "O at 2.08, 2.20, 2.34 and 2.37 Å; nearest metal In at 2.94 Å", "from_the_defect_Å": 1.63, "in_the_perfect_film": "O at 2.04, 2.05, 2.15, 2.16 and 2.23 Å; nearest metal Ga at 3.11 Å", "moved_from_there_Å": 0.42, "s_electrons_gained_in_r²SCAN": 0.13, "in_the_perfect_film_in_r²SCAN": {"C_Q_MHz": -158, "η": 0.84}, "C_Q_MHz": {"r²SCAN": -240, "LAK": -253, "HSE06": -260}, "η": {"r²SCAN": 0.49, "LAK": 0.46, "HSE06": 0.47}}, {"nucleus": "¹¹⁵In of atom 15", "is": "a metal with a share of the trapped electrons", "neighbours": "O at 2.07, 2.16, 2.19 and 2.23 Å; nearest metal In at 2.94 Å", "from_the_defect_Å": 2.0, "in_the_perfect_film": "O at 2.07, 2.10, 2.14, 2.18 and 2.23 Å; nearest metal Ga at 3.13 Å", "moved_from_there_Å": 0.12, "s_electrons_gained_in_r²SCAN": 0.05, "in_the_perfect_film_in_r²SCAN": {"C_Q_MHz": -162, "η": 0.98}, "C_Q_MHz": {"r²SCAN": -87, "LAK": 89, "HSE06": -95}, "η": {"r²SCAN": 0.96, "LAK": 0.99, "HSE06": 0.98}}], "other_atoms_within_4_Å": {"columns": "the atom (and its neighbours), its distance from the defect in Å, C_Q in MHz in the perfect film in r²SCAN, the same here in r²SCAN, LAK and HSE06, and η here in r²SCAN", "rows": ["In 3 (5 O, was 6 O) 2.22 203 -291 -289 -311 0.34", "O 87 (In2Ga) 2.82 6.28 5.79 5.37 6.04 0.26", "O 141 (InGaZn) 2.91 4.76 -5.07 -4.79 -5.26 0.94", "O 136 (InGaZn2) 2.91 2.27 3.02 2.78 3.11 0.47", "O 88 (In2Ga) 2.92 4.20 4.22 3.93 4.49 0.83", "Ga 44 (4 O) 3.02 6.6 9.5 9.5 9.8 0.56", "Zn 57 (4 O) 3.16 25.2 24.2 24.6 24.7 0.23", "O 112 (In3Ga) 3.19 2.78 3.25 3.05 3.40 0.55", "O 109 (In4, was In3) 3.28 5.34 2.32 2.08 2.55 0.34", "O 120 (In2GaZn) 3.42 -2.57 2.47 2.38 2.59 0.84", "O 158 (In3Zn) 3.46 -3.31 -4.16 -3.98 -4.27 0.30", "O 95 (InZn2) 3.48 3.92 4.50 4.16 4.73 0.36", "O 159 (InGa2Zn) 3.48 -1.79 -1.49 -1.38 -1.60 0.87", "In 16 (6 O) 3.49 -251 -208 -205 -220 0.14", "O 153 (InGa2) 3.59 5.40 5.23 4.99 5.38 0.26", "Ga 36 (5 O) 3.72 13.4 17.6 18.0 18.1 0.61", "O 110 (In3) 3.84 6.24 6.06 5.59 6.36 0.20", "Ga 41 (4 O) 3.92 18.4 22.9 22.7 23.5 0.25"]}, "run_times": ["r²SCAN ground state, with core levels and field gradients, in VASP, 2 runs (167 to 168 atoms): 508 to 797 s each on 16 vCPUs (AMD EPYC, Intel Xeon).", "LAK ground state, with core levels and field gradients, in VASP (167 atoms): 554 s on 16 vCPUs (AMD EPYC).", "HSE06 ground state, with core levels and field gradients, in VASP (167 atoms): 1,922 s on 16 vCPUs (AMD EPYC)."]}